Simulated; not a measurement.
{"formula": "SrMg2F6", "space_group": "P-31m", "property": "electronic permittivity and Born charges", "method": {"name": "HSE06 perturbation theory, with the ions held, on the structure from r²SCAN", "program": "dft", "known_error": "In our tests of HSE06 on 19 crystals without moments, the electronic permittivity was typically 2% from the measured one, and at worst 35% too low."}, "notes": ["The indices and the reflectance, at normal incidence, hold well below the gap and above the vibrations, and the polarisability is by Clausius and Mossotti's relation. A single permittivity is a mean over directions, and the single index and the reflectance follow from the mean electronic permittivity. The principal indices are listed lowest first, and the birefringence is their spread.", "Tensors have x along a and y in the plane of a and b, and a Born tensor is that of the atom at its site's listed position, with a row for each direction of the field.", "The structure's stability wasn't tested in HSE06.", "The remaining notes are on the crystal's structure and ground state.", "The gap of a halide in r²SCAN is typically 25 to 35% too narrow, by our tests."], "structure": {"cell": {"a": 5.227, "c": 5.181}, "sites": [["Sr", "1a", 0, 0, 0], ["Mg", "2d", "1/3", "2/3", 0.5], ["F", "6k", 0.3681, 0, 0.2904]], "relaxed_in": "r²SCAN", "starting_structure": "a calculated one from the Alexandria database"}, "values": {"electronic_permittivity": 1.91, "refractive_index": 1.38, "principal_refractive_indices": [1.383, 1.384, 1.384], "birefringence": 0.001, "reflectance_below_the_gap": 0.026, "electronic_polarisability_Å3_per_formula_unit": 6.84, "electronic_permittivity_tensor": [[1.92, 0, 0], [0, 1.92, 0], [0, 0, 1.91]], "born_charges_e": [{"site": "Sr", "mean": 2.4, "tensor": [[2.33, 0, 0], [0, 2.33, 0], [0, 0, 2.53]]}, {"site": "Mg", "mean": 1.97, "tensor": [[2.02, 0, 0], [0, 2.02, 0], [0, 0, 1.87]]}, {"site": "F", "mean": -1.06, "tensor": [[-1.08, 0, -0.27], [0, -1.05, 0], [-0.26, 0, -1.04]]}]}, "ground_state": {"method": "r²SCAN", "program": "dft", "energy_above_hull_meV_per_atom": 21, "magnetic_order": "none"}, "run_times": {"this_property": ["HSE06 single point (9 atoms, 3×3×3 k-mesh): 6 s on 16 vCPUs (AMD EPYC).", "HSE06 DFPT permittivity and Born charges with their ground state (9 atoms, 3×3×3 k-mesh, further k-points of its own for the field's response): 18 s on 16 vCPUs (AMD EPYC).", "Together these used 6.4 vCPU-minutes."]}}